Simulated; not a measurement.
{"formula": "LuFe2O4", "space_group": "R-3m", "property": "sound speeds, the Debye temperature, and rough estimates of the thermal conductivity", "method": {"name": "Christoffel's equation for sound, starting from the crystal as relaxed in rev-vdW-DF2", "program": "VASP 6.6.1", "in_general": "The elastic constants, from strained cells in the ground state's own method, give the speeds and the Debye temperature. Cahill's model gives the conductivity of a glass, and Slack's formula a rough one for the crystal, with no scattering calculated and the anharmonicity guessed from Poisson's ratio. In our test on 51 measured crystals, with r²SCAN's elastic constants, Slack's was typically off by a factor of 2.6, either way. The ground state's own program gives the stresses. Our own scripts fit the elastic constants to them, and apply the published formulas.", "caveats": ["The ground state's runs didn't search the filling of the open d or f shell, so a state of lower energy, perhaps with a gap, may have been missed."]}, "structure": {"cell": {"a": 3.409, "c": 25.155}, "sites": [["Lu", "3a", 0, 0, 0], ["Fe", "6c", 0, 0, 0.2129], ["O", "6c", 0, 0, 0.127], ["O", "6c", 0, 0, 0.2914]], "relaxed_in": "rev-vdW-DF2", "starting_structure": "a calculated one from the Materials Project"}, "values": {"longitudinal_sound_speed_of_a_polycrystal_in_km/s": null, "shear_sound_speed_of_a_polycrystal_in_km/s": null, "Debye_mean_of_the_sound_speeds_in_km/s": null, "highest_sound_speed_in_any_direction_in_km/s": null, "lowest_sound_speed_in_any_direction_in_km/s": null, "acoustic_impedance_of_a_polycrystal_in_MRayl": null, "Debye_temperature_from_the_elastic_constants_in_K": null, "least_lattice_thermal_conductivity_at_300_K_by_Cahill's_model_in_W/(m_K)": null, "lattice_thermal_conductivity_at_300_K_by_Slack's_formula_in_W/(m_K)": null}, "notes_on_the_results": {"notes": ["Sound, from the elastic constants by VASP's rev-vdW-DF2: not settled, since a strained cell's calculation failed."]}, "run_times": {"this_calculation": ["The learned potential PET-OMat, finite-difference Hessian to precondition DFT's relaxation, 5 runs (14 atoms): 9 to 11 s each on 4 vCPUs, summing to 51 s.", "VASP, rev-vdW-DF2 relaxation in a fixed cell for the elastic constants, 4 runs (14 atoms, 1,008 k-points, spin-polarised): from 1.9 h to 3.7 h (both of those: 4 steps) on 16 vCPUs, summing to 10 h.", "VASP, rev-vdW-DF2 relaxation in a fixed cell for the elastic constants, unfinished (14 atoms, 1,008 k-points, spin-polarised): 6.0 h on 16 vCPUs (AMD EPYC).", "Together these used 257 vCPU-hours."]}}